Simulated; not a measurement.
{"series": "Core levels after adsorption of ethyl compounds, EtX, on bare α-Al₂O₃(0001)", "what_changes": "the head group X", "about": "These values are gathered from the members' own records, and the series may have further members that aren't given here. A pair of members is compared in the methods that have both. The methods disagree on it if two put it in opposite orders, each by more than any stated margin, and it's otherwise too close to tell if one is within that margin. Signs are counted likewise. A percentage is null where the mean size is within the margin. Agreement between methods doesn't show that they're right.", "quantities": [{"quantity": "O 1s binding energy from the clean face's vacuum level, in eV", "methods_and_checks": ["Plane-wave PAW DFT in VASP 6.6.1, as the difference of total energies with and without a core hole, corrected on a surface for the hole's periodic images. Each functional takes the same structure, which r²SCAN+rVV10 in our DFT code relaxed, mostly from a learned potential's proposal. Each element's binding energies are tied to one measured line, so the functionals' agreement on their size shows little, and it's their changes between members that test them. The runs have a frozen core, and on our test molecules r²SCAN's 2p shifts of Al, Si, P and S were on average 6 to 7% larger than all-electron PySCF's, by up to 0.6 eV, and some metals' were off by as large a share or more. A small shift whose initial- and final-state parts nearly cancel can be off by a larger one. A member with unlike atoms of an element gives the sort that its note names. Unless the quantity names an element, that atom can be of another element from one member to the next, as the one that binds comes first. Outside metals each face has its own zero, its vacuum level, so a change of binding energy between faces includes that of their potentials, and spectra wouldn't show it as it stands. Members can differ in their site and coverage, and their own records have the known errors."], "members": [{"member": "EtOH", "note": "1s of O in EtOH, bonded to H and C, and to Al of the surface", "r²SCAN": 539.88, "HSE06": 539.88, "PBEsol": 539.87}, {"member": "EtCOOH", "note": "1s of O in EtCOOH, bonded to C, and to Al of the surface; its own record has a doubt. Its energy was slow to settle, probably as electrons drifted into a level that the hole pulls down, so every functional's value may include some or all of that transfer. Its values, but for PBEsol's, are from a second start, which stops sooner, with less transfer of electrons, and where a transfer is real the first may be the better.", "HSE06": 539.42, "PBEsol": 539.37}]}, {"quantity": "shift of the named atom's line from the free molecule's, in eV", "methods_and_checks": ["Plane-wave PAW DFT in VASP 6.6.1, as the difference of total energies with and without a core hole, corrected on a surface for the hole's periodic images. Each functional takes the same structure, which r²SCAN+rVV10 in our DFT code relaxed, mostly from a learned potential's proposal. Each element's binding energies are tied to one measured line, so the functionals' agreement on their size shows little, and it's their changes between members that test them. The runs have a frozen core, and on our test molecules r²SCAN's 2p shifts of Al, Si, P and S were on average 6 to 7% larger than all-electron PySCF's, by up to 0.6 eV, and some metals' were off by as large a share or more. A small shift whose initial- and final-state parts nearly cancel can be off by a larger one. A member with unlike atoms of an element gives the sort that its note names. Unless the quantity names an element, that atom can be of another element from one member to the next, as the one that binds comes first. Outside metals each face has its own zero, its vacuum level, so a change of binding energy between faces includes that of their potentials, and spectra wouldn't show it as it stands. Members can differ in their site and coverage, and their own records have the known errors."], "members": [{"member": "EtOH", "note": "1s of O in EtOH, bonded to H and C, and to Al of the surface; counted from free EtOH's O bonded to H and C", "r²SCAN": 1.12, "HSE06": 1.12, "PBEsol": 1.04}, {"member": "EtSH", "note": "2p3/2 of S in EtSH, bonded to H and C, and to Al of the surface; counted from free EtSH's S bonded to H and C; its sort is unchecked against measurements", "r²SCAN": 0.72, "HSE06": 0.73, "PBEsol": 0.66}, {"member": "EtCOOH", "note": "1s of O in EtCOOH, bonded to C, and to Al of the surface; counted from free EtCOOH's O bonded to C; its own record has a doubt. Its energy was slow to settle, probably as electrons drifted into a level that the hole pulls down, so every functional's value may include some or all of that transfer. Its values, but for PBEsol's, are from a second start, which stops sooner, with less transfer of electrons, and where a transfer is real the first may be the better.", "HSE06": 1.36, "PBEsol": 1.24}]}, {"quantity": "C 1s binding energy from the clean face's vacuum level, in eV", "methods_and_checks": ["Plane-wave PAW DFT in VASP 6.6.1, as the difference of total energies with and without a core hole, corrected on a surface for the hole's periodic images. Each functional takes the same structure, which r²SCAN+rVV10 in our DFT code relaxed, mostly from a learned potential's proposal. Each element's binding energies are tied to one measured line, so the functionals' agreement on their size shows little, and it's their changes between members that test them. The runs have a frozen core, and on our test molecules r²SCAN's 2p shifts of Al, Si, P and S were on average 6 to 7% larger than all-electron PySCF's, by up to 0.6 eV, and some metals' were off by as large a share or more. A small shift whose initial- and final-state parts nearly cancel can be off by a larger one. A member with unlike atoms of an element gives the sort that its note names. Unless the quantity names an element, that atom can be of another element from one member to the next, as the one that binds comes first. Outside metals each face has its own zero, its vacuum level, so a change of binding energy between faces includes that of their potentials, and spectra wouldn't show it as it stands. Members can differ in their site and coverage, and their own records have the known errors."], "members": [{"member": "EtOH", "note": "1s of C in EtOH, bonded to 2 H, O and C", "r²SCAN": 292.58, "HSE06": 292.66, "PBEsol": 292.51}, {"member": "EtSH", "note": "1s of C in EtSH, bonded to 2 H, C and S; its sort is unchecked against measurements", "r²SCAN": 291.3, "HSE06": 291.34, "PBEsol": 291.29}], "agreement": {"margin": 0.1, "all methods": {"on_each_member's_sign": {"agree": 2, "disagree": 0}, "on_each_pair's_order": {"agree": 1, "disagree": 0}}, "HSE06 against r²SCAN": {"on_each_member's_sign": {"agree": 2, "disagree": 0}, "on_each_pair's_order": {"agree": 1, "disagree": 0}, "mean_difference": 0.06, "mean_absolute_difference_as_percent_of_the_mean_size": 0.0, "mean_absolute_difference_in_changes_between_members_as_percent_of_their_mean_size": 3.1}, "PBEsol against r²SCAN": {"on_each_member's_sign": {"agree": 2, "disagree": 0}, "on_each_pair's_order": {"agree": 1, "disagree": 0}, "mean_difference": -0.04, "mean_absolute_difference_as_percent_of_the_mean_size": 0.0, "mean_absolute_difference_in_changes_between_members_as_percent_of_their_mean_size": 4.7}}}, {"quantity": "shift from the substrate's own line, of a surface atom that the species has changed, in eV", "methods_and_checks": ["Plane-wave PAW DFT in VASP 6.6.1, as the difference of total energies with and without a core hole, corrected on a surface for the hole's periodic images. Each functional takes the same structure, which r²SCAN+rVV10 in our DFT code relaxed, mostly from a learned potential's proposal. Each element's binding energies are tied to one measured line, so the functionals' agreement on their size shows little, and it's their changes between members that test them. The runs have a frozen core, and on our test molecules r²SCAN's 2p shifts of Al, Si, P and S were on average 6 to 7% larger than all-electron PySCF's, by up to 0.6 eV, and some metals' were off by as large a share or more. A small shift whose initial- and final-state parts nearly cancel can be off by a larger one. A member with unlike atoms of an element gives the sort that its note names. Unless the quantity names an element, that atom can be of another element from one member to the next, as the one that binds comes first. Outside metals each face has its own zero, its vacuum level, so a change of binding energy between faces includes that of their potentials, and spectra wouldn't show it as it stands. Members can differ in their site and coverage, and their own records have the known errors."], "members": [{"member": "EtOH", "note": "2p3/2 of surface Al bonded to 3 O, and to O of the species", "r²SCAN": -0.09, "HSE06": -0.03, "PBEsol": 0.03}, {"member": "EtSH", "note": "2p3/2 of surface Al bonded to 3 O, and to S of the species; its sort is unchecked against measurements", "r²SCAN": -0.28, "HSE06": -0.21, "PBEsol": -0.16}, {"member": "EtCOOH", "note": "2p3/2 of surface Al bonded to 3 O, and to O of the species", "r²SCAN": -0.13, "HSE06": -0.07, "PBEsol": -0.01}], "agreement": {"margin": 0.1, "all methods": {"on_each_member's_sign": {"agree": 1, "disagree": 0, "too_close_to_tell": 2}, "on_each_pair's_order": {"agree": 2, "disagree": 0, "too_close_to_tell": 1}}, "HSE06 against r²SCAN": {"on_each_member's_sign": {"agree": 1, "disagree": 0, "too_close_to_tell": 2}, "on_each_pair's_order": {"agree": 2, "disagree": 0, "too_close_to_tell": 1}, "mean_difference": 0.0633, "mean_absolute_difference_as_percent_of_the_mean_size": 38.0, "mean_absolute_difference_in_changes_between_members_as_percent_of_their_mean_size": 5.3}, "PBEsol against r²SCAN": {"on_each_member's_sign": {"agree": 1, "disagree": 0, "too_close_to_tell": 2}, "on_each_pair's_order": {"agree": 2, "disagree": 0, "too_close_to_tell": 1}, "mean_difference": 0.12, "mean_absolute_difference_as_percent_of_the_mean_size": 72.0, "mean_absolute_difference_in_changes_between_members_as_percent_of_their_mean_size": 0.0}}}]}